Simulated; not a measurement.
{"formula": "In3(BF4)2", "space_group": "R-3m", "property": "optical response and colour of a metal", "method": {"name": "r²SCAN", "program": "dft", "known_error": "In our tests on 21 metals, its reflectance near 633 nm missed the measured one by 4 percentage points in the median, but by 19 to 28 in copper, TiN and AuAl₂, and in an earlier test by 38 in VN."}, "notes": ["The spectrum is that of independent particles, without local fields or spin–orbit coupling. The free electrons' damping isn't calculated, but taken as 0.1 eV. The transitions between bands are smeared by 0.1 eV, and their lifetimes, which would smooth peaks and dips, are left out.", "A reflectance is a flat surface's at normal incidence, and the colour is that of its mirror reflection in daylight. They and ε are means over polarisations. The film is free-standing and has that mean ε, and the sunlight is AM1.5G. The sphere is far smaller than the wavelength, and a value for a range is a mean over photon energy.", "The lowest plasmon is taken as the first energy at which ε₁ rises through zero with an ε₂ under 2, or under 5 if that zero is sharp. The strongest peak of energy loss can lie far higher."], "caution": "The crystal's structure or ground state is in some doubt; see the notes after the results.", "values": {"unscreened_plasma_energy_of_free_electrons_eV": 2.2, "least_unscreened_plasma_energy_over_polarisations_eV": 0.01, "polarisation_of_plasmon_and_onset": "across c", "lowest_plasmon_eV": 0.85, "interband_onset_eV": 0.88, "width_of_clear_window_above_plasmon_eV": 0.03, "reflectance_percent": {"450 nm": 28, "550 nm": 20, "633 nm": 18, "650 nm": 18}, "permittivity_at_633_nm": {"ε1": 2.8, "ε2": 3.3}, "interband_ε2": {"0.5 eV": 0.0, "0.75 eV": 0.02, "1 eV": 2.7, "1.25 eV": 3.8, "1.5 eV": 3.5, "2 eV": 3.2, "3 eV": 2.7, "5 eV": 0.8}, "colour_CIELAB": {"L*": 52, "a*": -2, "b*": -11, "C*": 11}, "sunlight_absorbed_by_an_opaque_piece_percent": 76, "daylight_through_a_10_nm_film_percent": 67, "width_of_hyperbolic_range_eV": 0.56, "absorption_of_a_small_sphere_in_water_um2_per_um3": {"400 to 700 nm": 20, "700 to 1350 nm": 7.9}, "mean_interband_ε2_from_800_to_2500_nm": 2.1}, "structure": {"cell": {"a": 5.147, "c": 29.355}, "sites": [["In", "3a", 0, 0, 0], ["In", "6c", 0, 0, 0.1609], ["B", "6c", 0, 0, 0.4021], ["F", "6c", 0, 0, 0.3543], ["F", "18h", 0.1487, 0.8513, 0.5823]], "relaxed_in": "r²SCAN", "starting_structure": "a calculated one from the Alexandria database"}, "ground_state": {"method": "r²SCAN", "program": "dft", "energy_above_hull_meV_per_atom": 61, "magnetic_order": "none"}, "notes_on_the_results": {"notes": ["The free electrons' plasma energy is 2.20 eV (2.7 across c and 0.0 along c). The plasmon is given for light polarised across c, where the crystal conducts best. With the transitions between bands, the lowest plasmon lies at 0.85 eV, where that polarisation's ε₁ rises through zero and ε₂, with the free electrons' part, is 1.7. By axis, the lowest plasmons are: 0.85 eV across c and none under 8 eV along c.", "Up to 8 eV, the mean ε₂ of the transitions between bands has 5 peaks, of which the lowest in energy and the most prominent are 3.8 at 1.2 eV, 5.0 at 2.5 eV, 2.5 at 5.6 eV and 5.2 at 6.8 eV. For light polarised across c, the ε₂ of the transitions between bands first reaches 1 at 0.88 eV. It stays under 1 from the plasmon up to 0.88 eV, which is a clear window of 0.03 eV, less than the transitions are smeared by.", "At 633 nm, by axis, ε is 2.7 + 4.9i across c and 3.0 + 0.00i along c. Depending on the polarisation, it reflects 24% across c and 7% along c, a contrast of 17 points.", "Between 0.5 and 5 eV, a small sphere of it in water absorbs with its most prominent peak at 3.44 eV, where its cross-section for each volume is 46 μm² per μm³ and ε is −0.86 + 2.6i for the polarisation that absorbs most. The sphere's plasmon needs ε₁ near −3.5 and a small ε₂.", "From 7.43 eV to 8 eV, the highest that is looked at, the crystal is hyperbolic: ε₁ is negative for one polarisation and positive for another, and in both larger in size than ε₂. The loss matters least at 7.97 eV, where ε is 0.83 + 0.51i across c and −0.84 + 0.50i along c. Its lower end is set by the negative ε₁, and just beyond it ε is −7.2 + 7.4i along c. The next widest such range is from 0.30 to 0.81 eV.", "The remaining notes are on the crystal's structure and ground state.", "In our runs, under 1% of the halogen-rich crystals that began from a measured structure were metals without moments. So the real crystal may distort, split its valences or take moments, and have a gap, though HSE06 seldom opened one in such a metal's own structure."]}, "run_times": {"this_property": ["r²SCAN single point with independent-particle optics (13 atoms, 338 k-points, 169-point k-mesh for the optics, 118 bands, k·p interpolation between the k-points): 45 s on 4 vCPUs (AMD EPYC)."]}}